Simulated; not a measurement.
{"formula": "Au3Sb", "space_group": "Pm-3m", "property": "plasma frequency and Fermi velocity", "method": {"name": "r²SCAN", "program": "The DFT code and BoltzTraP2 26.3.1", "known_error": "In our tests on 28 metals, its plasma frequencies missed the measured ones by 13% in the median and were mostly too high, most of all in the magnets Fe and FeSn, at 1.7 and 2.6 times the measured."}, "notes": ["BoltzTraP2 interpolated the bands from 110 irreducible k-points. The sums over the Fermi surface are at 300 K, without spin–orbit coupling. The plasma frequency is Drude's, unscreened. All electrons are taken to have one mean free path λ, which isn't calculated. Correlations that make electrons heavier are left out."], "values": {"plasma_frequency_eV": 7.0, "rms_fermi_velocity_1e5_m_per_s": 10.9, "resistivity_times_mean_free_path_1e-16_ohm_m2": 11.3}, "structure": {"cell": {"a": 4.269}, "sites": [["Au", "3c", 0, 0.5, 0.5], ["Sb", "1a", 0, 0, 0]], "relaxed_in": "r²SCAN", "starting_structure": "a calculated one from the Alexandria database"}, "ground_state": {"method": "r²SCAN", "program": "dft", "energy_above_hull_meV_per_atom": 144, "magnetic_order": "none"}, "notes_on_the_results": {"notes": ["On their own k-mesh, these sums have 0.31 states per eV and atom at the Fermi level.", "The remaining notes are on the crystal's structure and ground state.", "Another structure of this formula, one from Alexandria in space group Pnma, lies 74 meV per atom below the crystal."]}, "run_times": {"this_property": ["r²SCAN single point with band energies, 3 runs (4 atoms, 9×9×9 k-mesh): from 6 s (bands at 56 k-points) to 17 s (bands at 320 k-points) on 4 vCPUs (Intel Xeon), summing to 33 s.", "BoltzTraP2, band interpolation and Boltzmann transport, 2 runs (4 atoms, 3 bands): 6 s (56 irreducible k-points) and 6 s (110 irreducible k-points) on 4 vCPUs (AMD EPYC).", "Together these used 3.0 vCPU-minutes."]}}